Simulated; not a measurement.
{"formula": "RbSrGaF6", "space_group": "P312", "property": "orbital make-up of the electronic states", "method": {"name": "r²SCAN, with Löwdin's projections of the states", "program": "our DFT code", "known_error": "In our tests on 61 crystals, our DFT code and VASP agreed within 0.05 eV on a centre and 1 point on a share nine times in ten, but another choice of orbitals often changes a share by 10 to 60% of itself, and typically moves a centre by 0.1 eV, or by 0.3 for an early metal's d and 0.7 for a metal's p."}, "notes": ["Our DFT code projects the states on free atoms' orbitals, made orthogonal by Löwdin's method, and our own script averages over energy, so counts and shares are approximate.", "A shell's centre is the mean energy of the middle 80% of its filled states, over all its element's atoms, and its marks are the means around their 10% and 90% points. Its count includes its share of the bonds, so a formally empty shell has one too.", "What a shell has below the lowest energy that is counted, as in the 2s bands of N, O and F, is left out, so its count can be short.", "Energies are from the valence-band top, and states are counted down to −12 eV, or −17 for Rb 4p and Ga 4s. A shell may have gaps between its marks, so its centre is a mean and needn't be a level. Weight in a distant band can pull a mark far out, and the centre too.", "The shares of the highest filled and the lowest empty state are means over any states that are degenerate with them. Those within 0.3 eV can differ, since a flatter band nearby can outweigh that state.", "The empty d shell of Sr is projected on for the shares, and not for the counts.", "The d shell of Sr is wide enough to take in part of the neighbours' states, so its weight in the filled states can be too high.", "These states are calculated without spin–orbit coupling, which would split Rb 4p.", "The remaining notes are on the crystal's structure and ground state.", "The gap of a halide in r²SCAN is typically 25 to 35% too narrow, by our tests."], "caution": "Some of these results are doubtful; see the notes after them.", "structure": {"cell": {"a": 5.904, "c": 5.675}, "sites": [["Rb", "1a", 0, 0, 0], ["Sr", "1d", "1/3", "2/3", 0.5], ["Ga", "1f", "2/3", "1/3", 0.5], ["F", "6l", 0.406, 0.0624, 0.6901]], "relaxed_in": "r²SCAN", "starting_structure": "a calculated one from the Alexandria database"}, "values": {"filled_shells": {"Rb 4p": {"electrons_per_atom": 6.0, "centre_eV": -6.39, "lower_mark_eV": -6.4, "upper_mark_eV": -6.3}, "Ga 4s": {"electrons_per_atom": 0.4, "centre_eV": -4.15, "lower_mark_eV": -4.2, "upper_mark_eV": -4.1}, "Ga 4p": {"electrons_per_atom": 0.5, "centre_eV": -2.33, "lower_mark_eV": -2.4, "upper_mark_eV": -1.8}, "F 2p": {"electrons_per_atom": 5.7, "centre_eV": -0.89, "lower_mark_eV": -2.7, "upper_mark_eV": -0.1}}, "shares_within_0.3_eV_of_the_valence_band_top_percent": {"F 2p": 98, "Sr 4d": 1, "the rest": 1}, "shares_within_0.3_eV_of_the_conduction_band_bottom_percent": {"Ga 4s": 10, "Sr 4d": 7, "F 2p": 3, "the rest": 79}, "shares_of_the_highest_filled_state_percent": {"F 2p": 98, "the rest": 2}, "shares_of_the_lowest_empty_state_percent": {"Ga 4s": 10, "Sr 4d": 7, "F 2p": 2, "the rest": 82}}, "ground_state": {"method": "r²SCAN", "program": "our DFT code", "energy_above_hull_meV_per_atom": 72, "magnetic_order": "none"}, "notes_on_the_results": {"notes": ["The highest energy at which Rb 4p holds most of the states is −6.35 eV, and the next band begins 2.10 eV above that.", "The rest of the states lies in shells that aren't named, such as most elements' outer s, or in no orbital, as between the atoms. At the conduction-band bottom it is so large that the named shells are a poor description. Most metals' empty p shells aren't projected on, so their neighbours' counts and shares take in part of that weight."]}, "run_times": {"this_property": ["Our DFT code, r²SCAN single point with density of states, 2 runs (9 atoms, 5×5×5 k-mesh, 1,210-point k-mesh for the density of states): 14 to 21 s each on 16 vCPUs (Intel Xeon).", "Of these, the runs added for the analysis of the shells (methods run: r²SCAN) used 3.7 vCPU-minutes.", "Of these, the runs added for the analysis of the band edges (methods run: r²SCAN) used 5.6 vCPU-minutes.", "A calculation may also rest on runs that weren't added for it."]}}